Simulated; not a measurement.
{"formula": "Y2GeSb", "space_group": "Cmcm", "property": "plasma frequency and Fermi velocity", "method": {"name": "r²SCAN+rVV10", "program": "The DFT code and BoltzTraP2 26.3.1", "known_error": "In our tests on 28 metals, its plasma frequencies missed the measured ones by 13% in the median and were mostly too high, most of all in the magnets Fe and FeSn, at 1.7 and 2.6 times the measured."}, "notes": ["BoltzTraP2 interpolated the bands from 192 irreducible k-points. The sums over the Fermi surface are at 300 K, without spin–orbit coupling. The plasma frequency is Drude's, unscreened. All electrons are taken to have one mean free path λ, which isn't calculated. Correlations that make electrons heavier are left out."], "structure": {"cell": {"a": 4.349, "b": 23.133, "c": 4.155}, "sites": [["Y", "4c", 0, 0.0604, 0.25], ["Y", "4c", 0, 0.3221, 0.25], ["Ge", "4c", 0, 0.4576, 0.25], ["Sb", "4c", 0, 0.1887, 0.25]], "relaxed_in": "r²SCAN+rVV10", "starting_structure": "a calculated one from the Alexandria database"}, "values": {"plasma_frequency_eV": 2.55, "rms_fermi_velocity_1e5_m_per_s": 4.43, "resistivity_times_mean_free_path_1e-16_ohm_m2": 35.8, "lowest_plasma_frequency_eV": 1.68, "highest_plasma_frequency_eV": 3.35, "resistivity_times_mean_free_path_along_best_axis_1e-16_ohm_m2": 19.8, "resistivity_times_mean_free_path_along_worst_axis_1e-16_ohm_m2": 81.8}, "ground_state": {"method": "r²SCAN+rVV10", "program": "dft", "energy_above_hull_meV_per_atom": 70, "magnetic_order": "none"}, "notes_on_the_results": {"notes": ["The plasma frequency is 3.35 eV along c, 2.34 along b and 1.68 along a, with a root mean square of 2.55. On their own k-mesh, these sums have 0.33 states per eV and atom at the Fermi level.", "The resistivity times λ is 19.8 × 10⁻¹⁶ Ω m² along c, 47.7 along b and 81.8 along a, with a harmonic mean of 35.8."]}, "run_times": {"this_property": ["r²SCAN+rVV10 single point with band energies, 3 runs (8 atoms, 224 k-points): from 12 s (bands at 80 k-points) to 18 s (bands at 320 k-points) on 16 vCPUs (AMD EPYC), summing to 44 s.", "BoltzTraP2, band interpolation and Boltzmann transport, 2 runs (8 atoms): 3 s (5 bands, 80 irreducible k-points) and 3 s (7 bands, 192 irreducible k-points) on 4 vCPUs (Intel Xeon).", "Together these used 12 vCPU-minutes."]}}